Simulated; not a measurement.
{"fragment": "CoCp(CO)2", "formula": "CoC7H5O2", "covered_by": "Si*, 24 in the cell, or 16.1 a nm²", "abbreviations": {"Cp": "cyclopentadienyl, C5H5"}, "face": "CoSi₂(111)", "about": "Part of a network of reactions for the thermal atomic layer deposition of CoSi2 on itself. The slab was cut from the crystal at rev-vdW-DF2's lattice (a = 5.349 Å), and is 10.7 Å thick, with its lowest 50% of atoms held and Si outermost. In rev-vdW-DF2 it had the lowest surface energy of 18 endings of 9 low-index faces that aren't polar, each in its smallest cell, at chemical potentials midway between those of the film's equilibria with its two neighbouring solids. In rev-vdW-DF2's tests of this slab with Cl, CO and an adatom, a finer k-mesh than the energies' moved an energy of adsorption by up to 0.02 eV (1.6%), a wider cell (where the site was the same) by 0.01 eV (1.2%), and more held layers by 0.09 eV (7.5%), where the percentages are of those energies' mean size.", "method": "Plane-wave PAW DFT in our DFT code. rev-vdW-DF2 made the structures and vibrations, from starts that learned potentials proposed, and r²SCAN+rVV10, optB88-vdW and RPBE are single points on those structures. optB88-vdW is close kin to rev-vdW-DF2, so their agreement shows little. RPBE has no dispersion, so it binds large fragments too weakly, to the slab and to each other. A star marks what is adsorbed. Energies are electronic, with no zero-point energy unless they say so. PET-MAD ran with D3 dispersion. The slab is Co48Si96, with its lowest 72 atoms held, in a cell of 1.49 nm² by 32.5 Å, with a dipole correction. Its k-mesh is 2×2 shifted for structures and 3×3 shifted for energies, which are extrapolated from a Gaussian smearing of 0.2 eV. Each energy had a search for lower electronic states. rev-vdW-DF2's also tested for a magnet, and the other methods have spin only where it found one. In a bond or a structure the slab's atoms are marked (s) and the layer's (l), and z is from the slab's highest atom under the layer alone. Atoms count as bonded within 1.22 times the sum of their covalent radii plus 0.1 Å, and hollows of different stacking aren't told apart. Wavenumbers are with the slab held still, so by the reduced mass the stretch of a bond to one of its atoms is too low, by up to about half where that atom is much the lighter. The layer is held still too, so the stretch of a heavy atom's bond to one of its light atoms can be several times too low. The layer serves as the surface. Its atoms stay near their places in the lowest arrangement found in which all touch the slab, and none of the slab's moves by over about 1.8 Å. Each energy is taken against that layer alone. Whatever the equation names is added to the whole layer. Whether such a layer would form, or last at a process's temperature, isn't tested here.", "the_layer_alone_in_rev-vdW-DF2": {"copies_by_their_bonds": {"Si to 1 Si": 12, "Si to 1 Co and 3 Si": 12}, "contacts_of_bonding_length_between_copies": {"Si–Si": 36}}, "known_errors": ["Against 9 binding energies of H, O and small molecules on Ru, Rh and Ir, derived from measurements, the mean absolute error was 0.33 eV (29% of the mean size) in rev-vdW-DF2, 0.49 (43%) in r²SCAN+rVV10, 0.33 (29%) in optB88-vdW and 0.29 (25%) in RPBE. In rev-vdW-DF2, all of them were too strong. RPBE's error is mostly that of NH₃ and two alkanes, which it binds too weakly or not at all. In rev-vdW-DF2, 7 differences between them of over 0.2 eV (0.61 on average) were 25% off, and 100% had the right sign. So rev-vdW-DF2 missed our pass mark (0.2 eV and 25%, with differences under 50% off and 85% right in sign). Trends between faces are barely tested. No measured case had a halogen, a precursor or a large ligand, or was on Mo or a compound.", "In all 26 whole reactions that were checked against tabulated enthalpies (of metal halides, carbonyls and RuO₄), all four methods put the way from the gaseous precursor to the film too far uphill, by a mean 1.6 to 1.9 eV a molecule (47% to 57% of the mean size). Their spread doesn't show this error, and how it's shared among the steps is unknown.", "That check is of clean faces. Among spectators only two values were checked, water's binding among O on Ru and CO's barrier to burning among O on Rh (with 0.44 of a layer, against the measured 0.5), and the mean absolute error was 0.18 eV (20% of the mean size) in rev-vdW-DF2, 0.33 (37%) in r²SCAN+rVV10, 0.18 (21%) in optB88-vdW and 0.27 (30%) in RPBE. These are too few for a pass.", "A lower arrangement may exist. A fragment that is no step's reactant has seldom had such a start.", "Of 161 random states and tops on covered faces, a search twice as long from another seed found one lower by over 0.1 eV for 29 (18%), by 1.12 eV at most, and only a higher one for 25. It found one for 1 of the 2 that had none.", "In 14 random cases with no spin in the narrower cells, VASP's r²SCAN+rVV10 gave the saddles' heights over their two ends within 0.008 eV of this program's on average (1.0% of their mean size), and 0.04 eV at worst."], "search": "The learned potential PET-MAD relaxed 112 starts, and then 96 changes to the lowest. The starts brought the free molecule down onto the layer, and as that could bond its centre to the surface, 72 more were docked. Another learned potential relaxed the lowest again, with more starts. DFT relaxed 4 of the proposed structures.", "reaction": "CoCp(CO)2(g) → CoCp(CO)2*", "its_energy_eV": {"covered": {"rev-vdW-DF2": -0.86, "r²SCAN+rVV10": -1.11, "optB88-vdW": -0.96, "RPBE": 0.39, "range": "1.50 eV, 181% of their mean size (0.25 eV without RPBE)", "signs": "differ, but only by RPBE's"}, "clean": {"rev-vdW-DF2": -1.32, "r²SCAN+rVV10": -1.62, "optB88-vdW": -1.33, "RPBE": 0.05}}, "rise_from_the_clean_face_eV": {"rev-vdW-DF2": 0.46, "r²SCAN+rVV10": 0.52, "optB88-vdW": 0.36, "RPBE": 0.34, "range": "0.18 eV, 43% of their mean size (0.16 eV without RPBE)", "signs": "agree"}, "in_rev-vdW-DF2": {"bonded": "Co to 1 Si; C to 1 Si", "bonded_on_the_clean_face": "Co to 1 Co and 1 Si; C to 1 Co", "bonds_to_the_slab_Å": {"Co1–Si(l)": [2.33], "C14–Si(l)": [2.08]}, "own_bonds_Å": {"Co1–C2": 2.15, "Co1–C4": 2.13, "C2–C4": 1.42, "Co1–C6": 2.11, "C4–C6": 1.43, "Co1–C8": 2.11, "C6–C8": 1.42, "Co1–C10": 2.12, "C2–C10": 1.43, "C8–C10": 1.43, "Co1–C12": 1.74, "C12–O13": 1.16, "Co1–C14": 2.02, "C14–O15": 1.19}, "bader_charge_e": -0.4, "bader_charges_e": {"Co1": 0.49, "C2": -0.1, "C4": -0.07, "C6": -0.09, "C8": -0.09, "C10": -0.12, "C12": 0.93, "O13": -1.12, "C14": 0.47, "O15": -1.09}, "work_function_eV": {"the_layer_alone": 5.13, "with_it": 4.41}, "wavenumbers_cm-1": "38 47 55 77 84 111 116 147 164 236 277 307 338 358 427 474 483 539 565 571 578 812 816 819 824 850 907 918 993 998 1038 1050 1116 1240 1342 1345 1406 1413 1708 1982 3121 3130 3141 3143 3160", "structure_Å": "Co1 0.00 0.00 4.87; C2 -0.90 -1.79 5.65; H3 -1.81 -2.25 5.27; C4 -0.81 -0.80 6.67; H5 -1.64 -0.36 7.20; C6 0.57 -0.46 6.85; H7 0.96 0.29 7.54; C8 1.34 -1.24 5.94; H9 2.42 -1.22 5.81; C10 0.43 -2.05 5.19; H11 0.71 -2.79 4.44; C12 -1.05 1.37 5.08; O13 -1.79 2.18 5.42; C14 1.59 1.18 4.46; O15 2.08 1.85 5.31; Si(l) -0.68 -0.41 2.67; Si(l) 2.40 1.32 2.56"}, "run_times": ["a search for a fragment's layers with the learned potential PET-MAD (179 atoms): 16,302 s on 16 vCPUs (Intel Xeon).", "anneals by molecular dynamics, and relaxations with a learned potential, and not DFT (168 atoms): 153 s on one shared H100.", "relaxations with a learned potential, and not DFT, 2 runs (168 to 183 atoms): 1 to 31 s each on one shared H100.", "rev-vdW-DF2 relaxation of a slab in our DFT code, 6 runs (168 to 183 atoms): 102 to 2,147 s each on 16 vCPUs (AMD EPYC, Intel Xeon).", "rev-vdW-DF2 single point on a slab in our DFT code, with a search for lower electronic states, 3 runs (168 atoms): 45 to 819 s each on 16 vCPUs (AMD EPYC, Intel Xeon).", "a search for a fragment's poses with the learned potential PET-MAD (183 atoms): 4,330 s on 16 vCPUs (Intel Xeon).", "r²SCAN+rVV10 single point on a slab in our DFT code, with a search for lower electronic states, 2 runs (168 to 183 atoms): 446 to 731 s each on 16 vCPUs (AMD EPYC, Intel Xeon).", "optB88-vdW single point on a slab in our DFT code, with a search for lower electronic states, 2 runs (168 to 183 atoms): 122 to 168 s each on 16 vCPUs (AMD EPYC).", "RPBE single point on a slab in our DFT code, with a search for lower electronic states, 2 runs (168 to 183 atoms): 120 to 130 s each on 16 vCPUs (AMD EPYC).", "a run of our DFT code that needed more memory (183 atoms): 279 s on 16 vCPUs (AMD EPYC).", "rev-vdW-DF2 single point on a slab in our DFT code, with a search for lower electronic states (183 atoms): 1,404 s on 32 vCPUs (Intel Xeon).", "rev-vdW-DF2 force constants of an adsorbate by finite differences in our DFT code, 3 runs (183 atoms): 2,053 to 5,142 s each on 16 vCPUs (Intel Xeon)."]}